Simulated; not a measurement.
{"material": "amorphous Ge₂₀Te₅₃Se₂₇", "family": "infrared chalcogenide glasses", "design": {"base": "Te", "second": "Ge", "second_percent": 20, "third": "Se", "third_percent": 27, "fourth": null, "fourth_percent": 0}, "nominal_atomic_percent": {"Ge": 20.0, "Se": 27.0, "Te": 53.0}, "method": "One cell of this glass, which learned potentials quenched from the melt and DFT then relaxed. One cell's values scatter about the glass's. The melts were cooled under a load, which was chosen to bring six trial glasses near their measured densities. So fast a quench leaves more disorder than a real glass has, and the composition may really crystallise or unmix. VASP then calculated the cells in r²SCAN+rVV10 at one k-point, without spin. A cell counts as relaxed if no force is over 0.15 eV/Å. A learned potential proposes how the ions follow a strain or a field, and directions in which it slides are pinned. That can leave one cell's modulus a fifth too high. The moduli are Voigt's averages, an upper bound. Neighbours are counted within 0.4 Å of the sum of their covalent radii but not across four-membered rings, and their means are over the atoms. The mean bond length averages each kind of bond's median. The formation energy is from the elements' crystals and molecules, whose runs had their own cutoff and k-meshes, with no correction. The electrons' responses are plain r²SCAN's. The spectrum is of independent electrons on a finer mesh, with the empty bands raised by HSE06's shift. Tauc's line is fitted where α is 100,000 to 400,000 per cm. The index is at 1550 nm, from that spectrum alone. The index leaves out the defects' absorption, below the Tauc gap or under 0.25 eV in r²SCAN. A nearly gapless cell's index can be a fifth from the others'.", "check_against_measurements": {"summary": "Against measurements on chalcogenide films and glasses, this method's mean error, and its root-mean-square error in a change, were: density 3% low and 4% (32 cases, and 1 with no value); Young's modulus 14% low and 20% (32 cases); index 7% high and 11% (18 cases); dielectric constant κ 4% high and 24% (8 cases, and 2 with no value); Tauc gap 22% low and 29% (27 cases). Over amorphous materials of all sorts, they were 1% high and 2% for 50 bond lengths, and 1% high and 13% for 53 coordination numbers. Between like materials the Tauc gap did no better than predicting no change. There were too few cases to judge dielectric constant κ. No formation energy or thermal conductivity was compared.", "properties": {"density": {"bar": "met", "least_change_taken_as_resolved": "10%"}, "Young's modulus": {"bar": "missed, with an error in a change of 20%, against a bar of 13% and 44% for predicting no change", "least_change_taken_as_resolved": "22%"}, "refractive index": {"bar": "missed, with an error in a change of 11%, against a bar of 3.5% and 22% for predicting no change", "least_change_taken_as_resolved": "13%"}, "mean bond length": {"bar": "missed, with an error in a change of 2.7% among films, against a bar of 2% and 22% for predicting no change", "least_change_taken_as_resolved": "4%"}, "mean coordination number": {"bar": "missed, with an error in a change of 13% (15% among films), against a bar of 10% and 69% for predicting no change", "least_change_taken_as_resolved": "17%"}}, "failed": {"Tauc gap, between like materials": "an error in a change of 29%, against a bar of 9% and 24% for predicting no change"}}, "atoms_in_the_cell": {"Ge": 20, "Se": 27, "Te": 53}, "density_g_per_cm3": 5.025, "youngs_modulus_gpa": 17.997, "mean_coordination": 2.4, "mean_bond_length_angstrom": 2.571, "formation_energy_ev_per_atom": -0.026, "static_dielectric_constant": 13.327, "refractive_index": 3.277, "tauc_gap_ev": 0.999, "bulk_modulus_gpa": 13.258, "shear_modulus_gpa": 7.064, "electronic_dielectric_constant": 10.045, "hse06_gap_between_levels_at_gamma_ev": 1.3, "failures": [], "structure_from_the_learned_potential": {"cubic_cell_side_angstrom": 14.991, "positions_angstrom": {"Ge": [[2.513, 1.37, 1.916], [5.687, 6.046, 4.886], [11.663, 7.223, 2.443], [5.876, 11.864, 11.691], [10.022, 6.105, 4.854], [13.927, 0.604, 2.424], [9.592, 12.729, 11.737], [1.212, 12.727, 2.05], [9.196, 10.327, 11.998], [10.477, 11.527, 14.911], [0.562, 2.344, 7.656], [0.165, 3.536, 4.173], [2.315, 6.496, 14.447], [4.074, 5.373, 11.734], [7.39, 14.974, 5.393], [14.653, 12.958, 10.325], [1.374, 0.988, 10.8], [7.392, 3.61, 4.302], [6.016, 12.359, 6.163], [2.173, 13.271, 13.123]], "Se": [[10.927, 13.446, 13.562], [9.056, 6.624, 6.967], [6.512, 5.239, 2.808], [4.218, 11.063, 5.346], [1.7, 11.995, 11.126], [5.546, 14.616, 6.85], [1.154, 8.497, 13.891], [7.362, 12.886, 4.247], [2.327, 2.568, 4.018], [13.168, 2.259, 3.94], [1.123, 3.21, 9.867], [10.563, 9.47, 13.721], [9.445, 7.71, 3.175], [0.015, 5.472, 2.774], [9.738, 3.789, 4.389], [2.11, 4.712, 12.913], [14.259, 0.021, 11.439], [8.233, 12.03, 0.643], [14.847, 13.818, 3.706], [6.02, 4.066, 6.194], [12.014, 14.686, 1.28], [5.899, 5.251, 13.275], [6.922, 9.784, 12.357], [12.871, 8.853, 1.194], [0.178, 4.367, 6.441], [0.416, 1.485, 0.776], [6.866, 1.407, 3.558]], "Te": [[9.537, 0.399, 6.816], [7.277, 11.207, 8.122], [9.858, 11.263, 5.521], [8.494, 2.092, 0.342], [10.252, 5.687, 12.177], [7.674, 2.539, 11.982], [3.496, 13.963, 2.141], [7.374, 13.986, 11.552], [12.247, 4.226, 9.585], [11.066, 13.766, 5.235], [13.351, 0.93, 7.822], [11.554, 5.192, 0.776], [12.603, 6.281, 4.707], [4.412, 2.753, 0.767], [9.124, 5.928, 14.722], [2.607, 1.065, 6.746], [3.031, 14.822, 9.211], [1.487, 10.246, 2.884], [4.334, 11.986, 13.778], [14.347, 13.385, 7.708], [13.548, 3.494, 11.886], [2.822, 0.824, 12.942], [12.865, 6.921, 9.34], [3.284, 5.98, 7.529], [10.112, 1.437, 11.308], [3.272, 7.046, 4.985], [5.116, 7.69, 8.709], [9.862, 9.195, 9.797], [3.61, 7.882, 11.059], [9.787, 0.517, 2.377], [4.778, 11.409, 9.396], [2.197, 12.2, 6.48], [1.449, 10.151, 8.135], [11.82, 9.979, 6.91], [11.483, 2.496, 13.46], [14.287, 7.747, 12.288], [6.097, 9.408, 3.18], [13.781, 10.275, 4.97], [4.397, 3.485, 9.938], [12.874, 11.157, 10.845], [3.87, 9.97, 1.501], [2.461, 5.748, 1.91], [0.252, 8.42, 6.297], [11.03, 12.8, 9.578], [7.136, 9.737, 0.579], [12.32, 11.286, 1.791], [8.492, 6.856, 10.49], [0.684, 7.108, 9.921], [6.121, 0.69, 14.921], [0.147, 12.593, 14.645], [4.854, 7.135, 14.793], [7.095, 7.973, 6.074], [7.129, 3.794, 9.557]]}}, "structure_relaxed_by_dft": {"cubic_cell_side_angstrom": 15.066, "positions_angstrom": {"Ge": [[2.57, 1.423, 1.926], [5.537, 6.109, 4.651], [11.64, 7.229, 2.558], [5.93, 11.968, 11.664], [9.962, 6.238, 5.023], [14.003, 0.642, 2.463], [9.67, 12.813, 11.83], [1.286, 12.85, 2.17], [9.212, 10.422, 12.046], [10.501, 11.582, 14.976], [0.634, 2.306, 7.736], [0.183, 3.491, 4.244], [2.284, 6.418, 14.466], [4.133, 5.417, 11.681], [7.495, 0.048, 5.569], [14.827, 12.984, 10.48], [1.512, 0.943, 10.872], [7.371, 3.68, 4.364], [6.124, 12.462, 6.352], [2.285, 13.186, 13.27]], "Se": [[11.01, 13.505, 13.668], [8.687, 6.907, 6.935], [6.585, 5.188, 2.696], [4.298, 11.301, 5.379], [1.78, 11.932, 11.27], [5.763, 14.681, 7.165], [1.104, 8.413, 13.934], [7.476, 13.029, 4.417], [2.364, 2.575, 4.068], [13.257, 2.203, 4.084], [1.245, 3.187, 9.949], [10.501, 9.493, 13.823], [9.441, 7.8, 3.286], [14.991, 5.361, 2.765], [9.706, 3.895, 4.65], [2.15, 4.701, 12.839], [14.476, 15.05, 11.59], [8.225, 12.049, 0.433], [14.932, 13.945, 3.759], [5.856, 4.247, 6.118], [12.09, 14.844, 1.293], [5.907, 5.299, 13.291], [6.933, 9.852, 12.194], [12.833, 8.832, 1.244], [0.197, 4.327, 6.504], [0.442, 1.524, 0.826], [6.935, 1.415, 3.702]], "Te": [[9.672, 0.402, 6.968], [7.35, 11.12, 8.222], [9.876, 11.303, 5.704], [8.67, 2.172, 0.562], [10.305, 5.609, 12.241], [7.698, 2.581, 11.867], [3.575, 14.099, 2.169], [7.455, 14.078, 11.549], [12.493, 4.183, 9.602], [11.151, 13.773, 5.428], [13.521, 0.911, 8.025], [11.543, 5.185, 0.911], [12.568, 6.302, 4.847], [4.397, 2.806, 0.658], [9.174, 5.917, 14.789], [2.678, 1.03, 6.826], [3.008, 14.716, 9.243], [1.6, 10.444, 3.207], [4.505, 11.932, 13.842], [14.5, 13.416, 7.861], [13.688, 3.441, 11.932], [2.921, 0.676, 13.056], [12.877, 6.934, 9.443], [3.231, 6.057, 7.389], [10.141, 1.381, 11.39], [3.095, 7.074, 4.836], [5.053, 7.818, 8.546], [10.146, 9.324, 9.907], [3.669, 7.922, 10.986], [9.939, 0.533, 2.516], [4.791, 11.458, 9.384], [2.178, 12.323, 6.454], [1.407, 10.242, 8.098], [11.832, 9.927, 7.042], [11.534, 2.566, 13.457], [14.329, 7.674, 12.257], [5.667, 9.865, 2.649], [13.675, 10.259, 4.983], [4.509, 3.598, 9.822], [12.983, 11.224, 10.943], [3.223, 9.841, 1.061], [2.356, 5.54, 1.842], [0.229, 8.489, 6.26], [11.173, 12.933, 9.708], [7.631, 9.562, 0.838], [12.25, 11.242, 1.859], [8.743, 6.943, 10.453], [0.631, 7.197, 9.85], [6.317, 0.903, 14.903], [0.261, 12.58, 14.84], [4.817, 7.142, 14.753], [6.862, 8.172, 5.701], [7.246, 4.04, 9.55]]}}, "run_times": ["melt and quench on a learned NEP in LAMMPS, and an anneal on PET-MAD-S 1.6, 6 runs (100 atoms): 1,042 to 1,147 s each on 4 vCPUs (AMD EPYC).", "r²SCAN+rVV10 relaxation in VASP, 6 runs (100 atoms): 1,031 to 1,864 s each on 16 vCPUs (AMD EPYC, Intel Xeon).", "r²SCAN response to a field in VASP, 4 runs (100 atoms): 2,059 to 6,875 s each on 16 vCPUs (AMD EPYC).", "r²SCAN+rVV10 force constants in VASP, 4 runs (100 atoms): 828 to 1,121 s each on 16 vCPUs (AMD EPYC).", "r²SCAN+rVV10 elastic constants in VASP, 6 runs (100 atoms): 949 to 1,805 s each on 16 vCPUs (AMD EPYC).", "HSE06 levels in VASP, 4 runs (100 atoms): 276 to 388 s each on 16 vCPUs (AMD EPYC).", "r²SCAN optical spectrum in VASP, 4 runs (100 atoms): 406 to 1,507 s each on 16 vCPUs (AMD EPYC, Intel Xeon)."]}